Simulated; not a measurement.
{"formula": "RbPdF3", "space_group": "Pm-3m", "property": "band gap", "method": {"name": "HSE06, without phonons or spin–orbit coupling", "program": "dft", "known_error": "In our one test on a magnet of a 4d or 5d metal HSE06's gap was about 2 eV wider than the measured one, and in 44 magnetic insulators of 3d metals it missed by 0.7 eV on average."}, "notes": ["Whether the gap is direct is judged in the zone of the magnetic cell, which is twice as large as the crystal's primitive cell and folds its bands.", "Excitations within a partly filled d shell can absorb light far below this gap.", "The remaining notes are on the crystal's structure and ground state.", "r²SCAN can choose the wrong magnetic order, or give one to a crystal that really has none."], "caution": "The crystal's structure or ground state is in some doubt; see the notes after the results.", "structure": {"cell": {"a": 4.3}, "sites": [["Rb", "1a", 0, 0, 0], ["Pd", "1b", 0.5, 0.5, 0.5], ["F", "3c", 0, 0.5, 0.5]], "relaxed_in": "r²SCAN", "starting_structure": "a calculated one from the Materials Project"}, "values": {"band_gap_eV": 3.61, "gap_type": "indirect", "least_direct_gap_eV": 4.03}, "ground_state": {"method": "r²SCAN", "program": "dft", "energy_above_hull_meV_per_atom": 0, "band_gap_eV": 1.86, "magnetic_order": "antiferromagnetic"}, "notes_on_the_results": {"notes": ["The remaining notes are on the crystal's structure and ground state.", "Learned potentials relaxed some other structures of this formula and put them higher, and DFT didn't calculate them, so one may still be lower."]}, "run_times": {"this_property": ["HSE06 single point with band energies (10 atoms, 4×4×4 k-mesh, bands at 1 k-point, spin-polarised): 23 s on 16 vCPUs (AMD EPYC)."]}}